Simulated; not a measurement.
{"fragment": "HCOOH", "formula": "CH2O2", "face": "Ru(10-11)", "about": "Part of a network of reactions for the thermal atomic layer deposition of Ru on itself. The slab was cut from the crystal at rev-vdW-DF2's lattice (a = 2.711, c = 4.276 Å), and is 6.5 Å thick, with its lowest 50% of atoms held. In rev-vdW-DF2 its surface energy is 10% above that of the lowest face that was tried, (0001). In rev-vdW-DF2's tests of this slab with Cl, CO and an adatom, a finer k-mesh than the energies' moved an energy of adsorption by up to 0.02 eV (1.0%), a wider cell (where the site was the same) by 0.008 eV (0.4%), and more held layers by 0.09 eV (4.8%), where the percentages are of those energies' mean size.", "method": "Plane-wave PAW DFT. rev-vdW-DF2 made the structures and vibrations, from starts that learned potentials proposed, and r²SCAN+rVV10, optB88-vdW and RPBE are single points on those structures. optB88-vdW is close kin to rev-vdW-DF2, so their agreement shows little, and RPBE has no dispersion, so it binds large fragments too weakly. A star marks what is adsorbed. Each fragment is alone in its cell on a clean face, where a film that grows is crowded and rough. Energies are electronic, with no zero-point energy unless they say so. The slab is Ru56, with its lowest 28 atoms held, in a cell of 0.93 nm² by 25 Å, with a dipole correction. Its k-mesh is 2×2 shifted for structures and 3×3 for energies, which are extrapolated from a Gaussian smearing of 0.2 eV. Each energy had a search for lower electronic states. rev-vdW-DF2's also tested for a magnet, and the other methods have spin only where it found one. Free molecules and solids were relaxed in rev-vdW-DF2 too, in cells and meshes of their own, and each method has one cutoff for them and the slab. Atoms count as bonded within 1.22 times the sum of their covalent radii plus 0.1 Å, and hollows of different stacking aren't told apart. Wavenumbers are with the slab held still, so by the reduced mass the stretch of a bond to one of its atoms is too low, by up to about half where that atom is much the lighter.", "search": "The learned potential PET-MAD relaxed 112 starts, which were made by docking it at random sites. It then tried 64 changes to the lowest. Another learned potential relaxed 144 more starts. DFT relaxed 5 of the proposed structures.", "known_errors": ["Against 9 binding energies of H, O and small molecules on Ru, Rh and Ir, derived from measurements, the mean absolute error was 0.33 eV (29% of the mean size) in rev-vdW-DF2, 0.49 (43%) in r²SCAN+rVV10, 0.33 (29%) in optB88-vdW and 0.29 (25%) in RPBE. In rev-vdW-DF2, all of them were too strong. RPBE's error is mostly that of NH₃ and two alkanes, which it binds too weakly or not at all. In rev-vdW-DF2, 7 differences between them of over 0.2 eV (0.61 on average) were 25% off, and 100% had the right sign. So rev-vdW-DF2 missed our pass mark (0.2 eV and 25%, with differences under 50% off and 85% right in sign). Trends between faces are barely tested. No measured case had a halogen, a precursor or a large ligand, or was on Mo or a compound.", "A random 75 early fragments were searched again, about three times as hard and from another seed. In rev-vdW-DF2 that found a state over 0.1 eV lower (3% of a mean formation energy) in 6 of them, by at most 0.8 eV. The larger ones among them had had about 50 to 65 starts on PET-MAD, where later ones have 112."], "first_starts_that_became_something_else_on_PET-MAD": {"COOH* + H*": 12, "HCO* + OH*": 1}, "adsorption_energy_eV": {"reaction": "HCOOH(g) → HCOOH*", "rev-vdW-DF2": -1.08, "r²SCAN+rVV10": -1.36, "optB88-vdW": -1.06, "RPBE": 0.0, "range": "1.36 eV, 155% of their mean size (0.30 eV without RPBE)", "signs": "too near zero to tell"}, "formation_energy_eV": {"reaction": "2 H2O(g) + CH4(g) → HCOOH* + 3 H2(g)", "rev-vdW-DF2": 0.89, "r²SCAN+rVV10": 0.9, "optB88-vdW": 0.84, "RPBE": 2.13, "range": "1.29 eV, 108% of their mean size (0.06 eV without RPBE)", "signs": "agree"}, "desorption": {"about": "Whole, by detailed balance with an ideal gas, assuming that every collision sticks with no barrier, on 15 sites a nm². It may react sooner. The adsorbate's atoms vibrate harmonically on a rigid slab, with imaginary modes and those under 50 cm⁻¹ raised to that, which understates the entropy of what is loosely bound.", "°C": [200, 300, 400], "rev-vdW-DF2_zero_point_change_on_adsorbing_eV": 0.0, "free_energy_of_adsorption_at_10_Pa_eV": {"rev-vdW-DF2": [0.26, 0.54, 0.81], "r²SCAN+rVV10": [-0.02, 0.25, 0.53], "optB88-vdW": [0.27, 0.55, 0.82]}, "log10_rate_constant_per_s": {"rev-vdW-DF2": [6.8, 8.7, 10.1], "r²SCAN+rVV10": [3.8, 6.3, 8.0], "optB88-vdW": [7.0, 8.9, 10.2], "range": [3.2, 2.6, 2.2]}, "unbound_at_this_structure_or_too_weakly_bound_for_a_rate_in": ["RPBE"]}, "in_rev-vdW-DF2": {"bonded": "O to 2 Ru; C to 1 Ru; O to 1 Ru", "bonds_to_the_slab_Å": {"O1–Ru(s)": [2.08, 2.21], "C2–Ru(s)": [2.12], "O4–Ru(s)": [2.21]}, "own_bonds_Å": {"O1–C2": 1.39, "C2–H3": 1.11, "C2–O4": 1.45, "O4–H5": 0.99}, "bader_charge_e": -0.67, "bader_charges_e": {"O1": -1.01, "C2": 0.75, "H3": 0.06, "O4": -1.02, "H5": 0.56}, "work_function_eV": {"clean": 5.2, "with_it": 4.76}, "d_band_centre_of_the_bonded_atoms_when_clean_eV": -1.38, "largest_move_of_a_slab_atom_Å": 0.11, "wavenumbers_cm-1": "174 184 230 300 363 448 528 589 804 907 1080 1176 1227 2879 3441", "poses_and_their_eV_above_it_on_the_structures_mesh": [["O to 2 Ru; C to 1 Ru; O to 1 Ru", 0.0], ["O to 2 Ru; C to 2 Ru; O to 1 Ru", 0.05], ["O to 1 Ru (×2); C to 1 Ru", 0.07], ["O to 1 Ru", 0.15]], "structure_Å": "O1 0.00 0.00 1.50; C2 -0.27 -1.35 1.71; H3 -0.90 -1.48 2.61; O4 0.98 -2.06 1.91; H5 1.64 -1.42 2.28; Ru(s) 1.30 0.45 -0.22; Ru(s) -1.41 0.50 0.06; Ru(s) -1.32 -2.26 0.11; Ru(s) 1.35 -2.28 -0.26"}, "run_times": ["a search for a fragment's poses with the learned potential PET-MAD (61 atoms): 352 s on 16 vCPUs (AMD EPYC).", "relaxations with a learned potential, and not DFT (61 atoms): 30 s on one shared H100.", "rev-vdW-DF2 relaxation of a slab, 6 runs (56 to 61 atoms): 27 to 158 s each on 16 vCPUs (AMD EPYC, Intel Xeon).", "rev-vdW-DF2 single point on a slab, with a search for lower electronic states, 3 runs (56 to 61 atoms): 19 to 386 s each on 16 vCPUs (AMD EPYC).", "r²SCAN+rVV10 single point on a slab, with a search for lower electronic states, 2 runs (56 to 61 atoms): 107 to 158 s each on 16 vCPUs (AMD EPYC).", "optB88-vdW single point on a slab, with a search for lower electronic states, 2 runs (56 to 61 atoms): 58 to 68 s each on 16 vCPUs (Intel Xeon).", "RPBE single point on a slab, with a search for lower electronic states, 2 runs (56 to 61 atoms): 29 to 32 s each on 16 vCPUs (AMD EPYC).", "rev-vdW-DF2 force constants of an adsorbate by finite differences in the DFT code (61 atoms): 485 s on 16 vCPUs (Intel Xeon)."]}